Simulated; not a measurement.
{"formula": "Mn0.733Ga0.267Ni", "space_group": "Pm-3m", "property": "random alloy", "of": {"alloy": "Mn1-xGaxNi", "x": 0.267}, "method": {"name": "r²SCAN on a special quasirandom cell of 60 atoms, at 0 K and without the entropy of mixing", "program": "The DFT code, and icet 4.0 for the arrangement", "known_error": "We have no test on such alloys, and in our tests on eight alloys of two metals, the mixing energy missed the measured or fitted one by 17 meV per atom on average, and by 48 in Cu–Au."}, "notes": ["The cell's spins were started in the ferromagnetic order that was found for MnNi. No other start was tried, so a lower state may exist, and a real alloy's spins may be disordered. The mixing energy is taken from each end member's own lowest state, which for NiGa has no moments.", "In our tests on metals, r²SCAN made strong magnets' moments 14% too large on average, and gave moments to many that have no magnetic order, which can also shift a mixing energy.", "The distances are means over each shared site's 8 nearest atoms in the structure that is given, and leave out any bond that the cell has formed since."], "caution": "Some of these results are doubtful; see the notes after them.", "structure": {"cell": {"a": 2.908}, "sites": [[{"Mn": 0.733, "Ga": 0.267}, "1a", 0, 0, 0], ["Ni", "1b", 0.5, 0.5, 0.5]], "relaxed_in": "r²SCAN", "starting_structure": "one between the relaxed MnNi and NiGa, both begun in the structure of MnNi, which is a calculated one from the Materials Project"}, "values": {"mixing_energy_meV_per_atom": -8.5, "interaction_parameter_eV_per_shared_site": -0.087, "formation_energy_eV_per_atom": -0.319, "net_spin_moment_μB_per_atom": 1.75, "mean_sizes_of_spin_moments_in_atomic_spheres_μB": {"Mn": 3.73, "Ni": 0.78}, "density_g_per_cm3": 7.98, "volume_Å3_per_atom": 12.24, "volume_above_vegards_law_percent": -0.2, "mean_lengths_of_the_given_structures_bonds_Å": {"Mn–Ni": 2.52, "Ga–Ni": 2.51}}, "ground_state": {"method": "r²SCAN", "program": "dft", "energy_above_hull_meV_per_atom": 26}, "notes_on_the_results": {"notes": ["The cell didn't keep the structure that is given, since it was strained by 5%, so its values are those of a distorted form.", "Among measured and predicted phases the hull is of Ni2MnGa (I4/mmm) and MnNi (Pm-3m), and lies 35 meV per atom below the end members in this structure, from which the mixing energy is taken.", "The mixing energy takes the end members on the cell's own k-points, and would be −8.3 meV per atom with them on their usual meshes. In our tests on small cells of metals, the k-points left errors of up to 4 meV per atom in the mixing energy.", "The structure is the supercell's average, in MnNi's symmetry, and the atoms lie up to 0.08 Å from its sites. A learned potential took the relaxation's first steps, and DFT finished it.", "The formation energy is relative to antiferromagnetic δ-Mn (lower in r²SCAN than its usual form), α-Ga and ferromagnetic fcc Ni."]}, "run_times": {"this_property": ["r²SCAN single point, 7 runs (spin-polarised): from 2 s (2 atoms, 500 k-points) to 26 s (8 atoms, 864 k-points, light settings) on 4 vCPUs, summing to 78 s.", "r²SCAN relaxation, 7 runs (spin-polarised): from 8 s (4 atoms, 768 k-points, 2 steps) to 39 s (4 atoms, 4,212 k-points, 5 steps) on 4 vCPUs, summing to 2.3 min.", "r²SCAN single point (2 atoms, 3,456 k-points, spin-polarised, light settings): 7 s on 4 vCPUs (Intel Xeon 6975P-C).", "r²SCAN single point with band energies, 3 runs (2 atoms, 8,788 k-points, spin-polarised): from 8 s (bands at 4 k-points) to 33 s (bands at 288 k-points) on 4 vCPUs, summing to 54 s.", "The learned potential PET-OMat, first guess at the structure, which DFT may not use (2 atoms): 7 s on 4 vCPUs (Intel Xeon).", "r²SCAN single point, 6 runs (2 atoms): from 5 s (3,456 k-points, light settings) to 47 s (3,600 k-points) on 4 vCPUs (Intel Xeon), summing to 76 s.", "r²SCAN single point, 2 runs (spin-polarised): 20 s (2 atoms, 3,600 k-points) and 8.3 min (60 atoms, 120 k-points) on 16 vCPUs (AMD EPYC).", "r²SCAN relaxation, 3 runs (2 atoms): from 7 s (13×13×13 k-mesh, 5 steps) to 9 s (8,192 k-points, 4 steps) on 4 vCPUs (Intel Xeon), summing to 25 s.", "r²SCAN relaxation (60 atoms, 60 k-points, spin-polarised, 6 steps): 12 min on 16 vCPUs (AMD EPYC).", "r²SCAN single point with band energies (2 atoms, 2,048 k-points, bands at 288 k-points): 5 s on 4 vCPUs (Intel Xeon).", "The learned potential PET-OMat, relaxations of the shaken end members, with the choice of their supercell (60 atoms): 18 s on 4 vCPUs (Intel Xeon).", "icet and the learned potential PET-OMat, search for a special quasirandom structure, and its relaxation to start DFT from (60 atoms): 36 s on 4 vCPUs (Intel Xeon).", "Together these used 6.0 vCPU-hours.", "Its runs, timed or not, include those on its pure end members."]}}